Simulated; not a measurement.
{"formula": "Ti4CoSn", "space_group": "P4/mcc", "property": "Mössbauer parameters", "of": {"nucleus": "119Sn"}, "method": {"name": "r²SCAN", "program": "dft", "known_error": "In our tests its isomer shifts missed 27 measured ones by 0.12 mm/s on average, and its splittings were typically a quarter off, and too large for tin(II)."}, "notes": ["The parameters are for atoms at rest. Velocities are for the γ ray of 23.87 keV. The splitting has the sign of eQVzz, for the excited level's tabulated quadrupole moment Q of −132 mb (Stone, IAEA, INDC(NDS)-0833, 2021).", "The hyperfine field rests on the calculated magnetic order, leaves out its orbital and dipolar parts, and isn't given as a value. At Sb in Pd₂MnSb it was 15% too large (Phys. Rev. C 13, OSTI 7362589).", "The isomer shift is against CaSnO₃ or SnO₂, from the density at the nucleus by a straight line that is fitted to the measured shifts of 27 sites. How well it ranks similar crystals hasn't been tested.", "Spin–orbit coupling is left out, which can move the gradients at and beside Sn. In our tests it moved some heavy elements' by next to nothing, and Bi's in Bi₂Se₃ by over half.", "The gradients are those of the magnetic state, whose order, uneven filling of the orbitals or slight distortion can give a site a gradient or an asymmetry that the structure's symmetry forbids.", "The remaining notes are on the crystal's structure and ground state.", "r²SCAN puts the magnetic metals Cr, Fe and Co too low in energy beside many of their compounds, so one that has been made can seem unstable, most of all where that element is among its competing phases."], "caution": "The crystal's structure or ground state is in some doubt; see the notes after the results.", "structure": {"cell": {"a": 6.202, "c": 5.34}, "sites": [["Ti", "8m", 0.1325, 0.3178, 0], ["Co", "2a", 0, 0, 0.25], ["Sn", "2c", 0.5, 0.5, 0.25]], "relaxed_in": "r²SCAN", "starting_structure": "a guess, made by putting other elements into a structure that a learned potential had relaxed, and scaling its cell"}, "values": {"sites": {"Sn": {"isomer_shift_mm_per_s": 1.74, "quadrupole_splitting_mm_per_s": -1.17, "Vzz_1e21_V_per_m2": 14.1, "asymmetry": 0, "Vzz_axis": "along c (towards a neighbouring Sn)", "contact_hyperfine_field_T": null}}}, "ground_state": {"method": "r²SCAN", "program": "dft", "energy_above_hull_meV_per_atom": 215, "magnetic_order": "antiferromagnetic", "kind_of_order_is_decided_in_this_method": false}, "notes_on_the_results": {"notes": ["At Sn the calculation gives a contact hyperfine field of zero.", "By Löwdin's projections, Sn's valence shell holds 1.33 s and 3.32 p electrons, of which the p orbital along the axis of Vzz holds 0.89 electrons, and the two across it 1.22 each on average. These counts move charge from anions to cations, so they compare only between sites with like neighbours, and to about 0.03 electron. In our tests such counts followed large changes of a gradient, but not always those of about 10%. In a few test crystals an s electron was worth about +3.6 mm/s of shift, and a p electron −0.4.", "The remaining notes are on the crystal's structure and ground state.", "The magnetic order is undecided, since the lowest states are too close to rank with confidence. DFT often gives a metal weak moments that the real one lacks, so this one's may not be real."]}, "run_times": {"this_property": ["r²SCAN single point with electric field gradients, 2 runs (12 atoms, spin-polarised): 36 s (432 k-points) and 75 s (896 k-points) on 16 vCPUs (AMD EPYC).", "r²SCAN single point (12 atoms, 432 k-points, spin-polarised): 49 s on 16 vCPUs (AMD EPYC).", "Together these used 43 vCPU-minutes."]}}